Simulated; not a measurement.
{"subject": "SiGe with Bi on 6.25% of the Si sites (1.5×10²¹ cm⁻³)", "series": ["Dopants on 6.25% of the Si sites of SiGe (1.5×10²¹ cm⁻³)", "Bi on Si in SiGe"], "host": {"name": "SiGe", "space_group": "F-43m", "conventional_vectors_ang": {"a": [5.547, 0.0, 0.0], "b": [0.0, 5.547, 0.0], "c": [0.0, 0.0, 5.547]}, "about": "Its lattice was relaxed beforehand in our DFT code, with r²SCAN. It's an ordered model of an alloy whose real crystals are usually disordered.", "conduction_edge_at": "0.83 of the way from Γ to X", "valence_edge_at": "Γ"}, "cell": {"about": "One neutral dopant in a periodic cell with the undoped lattice, so the dopants form an ordered array, all of them substitutional, with no pairs, clusters or compensating defects. It doesn't show whether so much can be dissolved, or how much of it would be active in a real sample. In particular, one neutral dopant can't form a negative DX centre by taking another's electron.", "formula": "Ge16Si15Bi", "nearest_dopants_apart_ang": 9.6, "vectors_ang": [[-5.547, 5.547, 5.547], [5.547, -5.547, 5.547], [5.547, 5.547, -5.547]]}, "structure": {"method": "r²SCAN in VASP 6.6.1 (our patched build), on a k-mesh of 3×3×3, through Γ, with our own optimiser. PBEsol first relaxed 6 starts with no symmetry in a cell of 64 atoms: the dopant on its site, with its neighbours moved out or in, with a bond broken in either of two ways, and shaken. r²SCAN then relaxed the lowest few there, each with the symmetry that it nearly had, and the best once more with no symmetry and a bond stretched. The lowest, and up to three others that might be lower at this concentration, were then relaxed in this cell. A form with less symmetry is taken only if it's lower by about 0.03 eV. In r²SCAN, a dopant whose valence differs from the replaced atom's began with a moment, and unless one is given lost it, or was lower without it. A hybrid's own relaxation, which wasn't run, might trap a carrier that this leaves free.", "site": "Si site, beside 4 Ge", "point_group": "-43m", "keeps_the_site's_symmetry": true, "dopant's_move_ang": 0.0, "bonds_ang": ["Ge 2.681", "Ge 2.681", "Ge 2.681", "Ge 2.681"], "the_replaced_atom's_bonds_ang": ["Ge 2.402", "Ge 2.402", "Ge 2.402", "Ge 2.402"], "atoms_near_the_dopant_ang": ["Bi 0.000 0.000 0.000", "Ge -1.548 1.548 1.548", "Ge -1.548 -1.548 -1.548", "Ge 1.548 1.548 -1.548", "Ge 1.548 -1.548 1.548", "Si -0.013 -2.811 2.811", "Si -0.013 2.811 -2.811", "Si -2.811 -0.013 2.811", "Si 2.811 2.811 0.013", "Si 2.811 0.013 2.811", "Si -2.811 2.811 -0.013", "Si 0.013 2.811 2.811", "Si 0.013 -2.811 -2.811", "Si 2.811 -0.013 -2.811", "Si 2.811 -2.811 -0.013", "Si -2.811 0.013 -2.811", "Si -2.811 -2.811 0.013"]}, "lattice_strain": {"method": "r²SCAN in VASP 6.6.1 (our patched build): the doped cell's stress, less the undoped cell's and corrected for the plane waves' cutoff and the forces left on its atoms, over the host's stiffness. This is the strain that would free the cell, to first order, averaged over the dopant's orientations. It includes the free carriers' own effect. The bands below are at the undoped lattice, and the gap's further change is the undoped host's under this strain, in r²SCAN.", "known_error": "Against measured lattices, for 17 dopants in Si, Ge, diamond, GaAs, GaSb and two oxides, the median error in the strain over the dopants' density was 0.25 Å³, or 9%, with every sign right, which passed our check. In those oxides, Nb's in SrTiO₃ was 1% too large, and Sn's in In₂O₃ 37% too small. It has no layered host. ", "mean_linear_strain_percent": 0.787, "linear_strain_over_the_dopants'_density_ang3": 5.37, "gap's_further_change_eV": 0.036}, "bands": {"method": "Each method is a self-consistent run in VASP 6.6.1 (our patched build) on the structure above, with a Gaussian smearing of 0.08 eV and no spin–orbit coupling. Our own script unfolds its orbitals by projecting them on the host's Bloch states. A doped cell's band edge is where most of the weight of the host's edge state has gone, so the dopant's own states may lie in the gap beyond it. Where the dopant splits degenerate states, an edge or valley is the mean of those that fold onto one k-point of the cell. Changes are from the same cell with no dopant, and an edge's own shift is against the mean potential at the cores of the host's atoms beyond the dopant's neighbours. A share on an atom is that of the weight within all the atoms' spheres. Carriers count as free where over half of their orbital (or 35%, if that gives a whole number of them) lies on the host's few states nearest the edge, or nearly all on its nearest dozen, and the edge itself holds some. Two filled orbitals that share one such state evenly count as one. The plane waves reach 330 eV, with the PAW files Bi_d_GW, Ge_GW and Si_GW. The undoped host's Fermi surface for that many carriers comes from fine k-meshes of its primitive cell, in the same method, at 0 K, and gives the rigid bands' values. The unfolded band's shift and slope at 4 pairs of k-points then give the values with the dopant, and those with the same carriers in a uniform background in its place. Those points lie away from the array's Bragg planes, on HSE06's surface for the nearest of 0.5, 1, 2 or 3 carriers in the cell. An ordered array also slows an orbital just by mixing in the host's states that it folds nearby, as a random alloy wouldn't. So the slope is divided by that which the same mixture of up to 14 of the nearest would have in the rigid bands. The Fermi level and the edges keep the array's repulsion between those states, except among nearly level ones, whose mean is taken. The optical mass is ne²/ε₀ωp², with ωp unscreened, so a measured plasma edge lies lower by about √ε∞. It has no enhancement by phonons. None of these functionals has the carriers' dynamical screening, which narrows a real doped crystal's gap, and only the hybrid has part of their exchange.", "known_error": "The masses missed our check against measured plasma energies: for 10 pairs of host and dopant, HSE06's median error was 32%, and the meta-GGAs' 19 to 34%. In HSE06, Mo in In₂O₃ got no mass, and counts as a miss. P in Ge was within 1%, Sn in In₂O₃ about 10% too light, C in GaAs 45% too heavy, and Nb in SrTiO₃ 65% too light. Two labs' masses for Al in ZnO themselves differ by a factor of 1.8. The rise of the absorption edge, or of the Fermi level over the valence edge, missed our check: for 10 donors in oxides and GaN, HSE06's was always above the measured one, by a median of 0.24 eV, or 82%, and the meta-GGAs' by 0.23 to 0.29 eV. It had the right order in 39 of the 41 pairs of one lab's samples that differ by over 0.05 eV. The gap's narrowing by carriers missed our check: for Si in β-Ga₂O₃ and Zn in GaAs, HSE06 gave only about 12% of that inferred from measurements, and the meta-GGAs about 5%. In our tests on F in ZnO and Al in Si, a cutoff of 620 eV with finer grids moved the meta-GGAs' change of gap, Fermi level and mass by at most 1%. For Al in 54 atoms of Si, a finer k-mesh moved HSE06's by 3%, 1% and under 1%. The array's shape matters. For 147 dopants in two shapes of cell, scaled to one concentration, r²SCAN's change of gap differed by a median of 0.012 eV (28% of it), and for one in ten by over 0.04 eV, or more than its own size. Between two shapes of cell, for 120 donors and acceptors in r²SCAN, the dopant's effect on the Fermi level differed by a median of 0.006 eV (2% of its depth), and for one in ten by over 0.04 eV (9%). Its effect on the mass differed by under 4% of the mass for nine in ten. ", "HSE06, a screened hybrid": {"k_mesh": "2×2×2, shifted off Γ", "spin": "It was run without spin.", "outcome": "Each dopant gives 1 free electron to the host's conduction band, or 1.5×10²¹ cm⁻³.", "undoped_gap_eV": 1.091, "gap_change_eV": -0.14, "conduction_edge": {"shift_eV": -0.185, "weight_kept_percent": 87, "on_the_dopant_percent": 9.3, "split_between": [{"shift_eV": -0.185, "weight_percent": 87}, {"shift_eV": 0.324, "weight_percent": 10}]}, "valence_edge": {"shift_eV": -0.045, "weight_kept_percent": 96, "on_the_dopant_percent": 5.8}, "next_valleys": [{"band": "conduction", "at": "L", "from_the_edge_when_undoped_eV": 0.426, "change_eV": 0.04}], "free_electrons": {"with_the_dopant": {"fermi_level_above_the_valence_edge_eV": 1.307, "optical_mass_in_electron_masses": 0.378, "unscreened_plasma_energy_eV": 2.31}, "undoped_in_a_uniform_background": {"gap_change_eV": -0.057, "fermi_level_above_the_conduction_edge_eV": 0.376, "optical_mass_in_electron_masses": 0.372, "unscreened_plasma_energy_eV": 2.33}, "undoped_with_rigid_bands": {"fermi_level_above_the_conduction_edge_eV": 0.37, "optical_mass_in_electron_masses": 0.378, "unscreened_plasma_energy_eV": 2.31, "states_at_the_fermi_level_per_eV_cm3": 6.8e+21}}, "band_at_the_fermi_surface": {"slope_over_the_undoped_band's": 1.0, "at_each_pair_of_k_points": [0.92, 1.0, 1.02, 1.02], "with_only_the_seven_nearest_put_down_to_the_array": 0.97, "with_the_array's_own_slowing": 0.89, "weight_kept_percent": 76, "on_the_dopant_percent": 10.0, "mostly_in_its_shell": "s", "on_the_replaced_atom_when_undoped_percent": 3.0}}, "r²SCAN, a meta-GGA": {"k_mesh": "6×6×6, shifted off Γ", "spin": "It was started with a moment, and lost it.", "outcome": "Each dopant gives 1 free electron to the host's conduction band, or 1.5×10²¹ cm⁻³.", "undoped_gap_eV": 0.774, "gap_change_eV": -0.089, "conduction_edge": {"shift_eV": -0.137, "weight_kept_percent": 87, "on_the_dopant_percent": 8.9, "split_between": [{"shift_eV": -0.137, "weight_percent": 87}, {"shift_eV": 0.345, "weight_percent": 9}]}, "valence_edge": {"shift_eV": -0.048, "weight_kept_percent": 95, "on_the_dopant_percent": 5.7}, "next_valleys": [{"band": "conduction", "at": "L", "from_the_edge_when_undoped_eV": 0.421, "change_eV": 0.007}], "free_electrons": {"with_the_dopant": {"fermi_level_above_the_conduction_edge_eV": 0.339, "fermi_level_above_the_valence_edge_eV": 1.024, "optical_mass_in_electron_masses": 0.398, "unscreened_plasma_energy_eV": 2.25}, "undoped_in_a_uniform_background": {"gap_change_eV": -0.017, "fermi_level_above_the_conduction_edge_eV": 0.361, "optical_mass_in_electron_masses": 0.39, "unscreened_plasma_energy_eV": 2.28}, "undoped_with_rigid_bands": {"fermi_level_above_the_conduction_edge_eV": 0.359, "optical_mass_in_electron_masses": 0.391, "unscreened_plasma_energy_eV": 2.27, "states_at_the_fermi_level_per_eV_cm3": 6.9e+21}, "rigid_bands'_change_with_spin_orbit_coupling": {"fermi_level's_depth_eV": 0.0, "optical_mass_percent": 0}}, "band_at_the_fermi_surface": {"slope_over_the_undoped_band's": 0.98, "at_each_pair_of_k_points": [0.89, 0.98, 1.0, 1.01], "with_only_the_seven_nearest_put_down_to_the_array": 0.95, "with_the_array's_own_slowing": 0.87, "weight_kept_percent": 76, "on_the_dopant_percent": 10.0, "mostly_in_its_shell": "s", "on_the_replaced_atom_when_undoped_percent": 3.0}}, "TASK, a meta-GGA made for band gaps": {"k_mesh": "6×6×6, shifted off Γ", "spin": "It was started with a moment, and lost it.", "outcome": "Each dopant gives 1 free electron to the host's conduction band, or 1.5×10²¹ cm⁻³.", "undoped_gap_eV": 1.105, "gap_change_eV": -0.14, "conduction_edge": {"shift_eV": -0.182, "weight_kept_percent": 83, "on_the_dopant_percent": 10.0, "split_between": [{"shift_eV": -0.182, "weight_percent": 82}, {"shift_eV": 0.296, "weight_percent": 13}]}, "valence_edge": {"shift_eV": -0.042, "weight_kept_percent": 96, "on_the_dopant_percent": 5.8}, "next_valleys": [{"band": "conduction", "at": "L", "from_the_edge_when_undoped_eV": 0.541, "change_eV": null}], "free_electrons": {"with_the_dopant": {"fermi_level_above_the_valence_edge_eV": 1.331, "optical_mass_in_electron_masses": 0.385, "unscreened_plasma_energy_eV": 2.29}, "undoped_in_a_uniform_background": {"gap_change_eV": -0.048, "fermi_level_above_the_conduction_edge_eV": 0.376, "optical_mass_in_electron_masses": 0.378, "unscreened_plasma_energy_eV": 2.31}, "undoped_with_rigid_bands": {"fermi_level_above_the_conduction_edge_eV": 0.369, "optical_mass_in_electron_masses": 0.381, "unscreened_plasma_energy_eV": 2.3, "states_at_the_fermi_level_per_eV_cm3": 6.4e+21}}, "band_at_the_fermi_surface": {"slope_over_the_undoped_band's": 0.99, "at_each_pair_of_k_points": [0.97, 0.99, 1.0], "with_only_the_seven_nearest_put_down_to_the_array": 0.94, "with_the_array's_own_slowing": 0.82, "weight_kept_percent": 76, "on_the_dopant_percent": 11.0, "mostly_in_its_shell": "s", "on_the_replaced_atom_when_undoped_percent": 3.0}, "notes": ["At some of the sampled k-points the unfolded band isn't well defined, and the values rest on the others."]}, "LAK, a meta-GGA made for gaps and bonding": {"k_mesh": "6×6×6, shifted off Γ", "spin": "It was started with a moment, and lost it.", "outcome": "Each dopant gives 1 free electron to the host's conduction band, or 1.5×10²¹ cm⁻³.", "undoped_gap_eV": 1.112, "gap_change_eV": -0.123, "conduction_edge": {"shift_eV": -0.15, "weight_kept_percent": 83, "on_the_dopant_percent": 9.9, "split_between": [{"shift_eV": -0.151, "weight_percent": 83}, {"shift_eV": 0.31, "weight_percent": 13}]}, "valence_edge": {"shift_eV": -0.027, "weight_kept_percent": 96, "on_the_dopant_percent": 6.2}, "next_valleys": [{"band": "conduction", "at": "L", "from_the_edge_when_undoped_eV": 0.45, "change_eV": null}], "free_electrons": {"with_the_dopant": {"fermi_level_above_the_conduction_edge_eV": 0.322, "fermi_level_above_the_valence_edge_eV": 1.311, "optical_mass_in_electron_masses": 0.415, "unscreened_plasma_energy_eV": 2.21}, "undoped_in_a_uniform_background": {"gap_change_eV": -0.008, "fermi_level_above_the_conduction_edge_eV": 0.348, "optical_mass_in_electron_masses": 0.404, "unscreened_plasma_energy_eV": 2.24}, "undoped_with_rigid_bands": {"fermi_level_above_the_conduction_edge_eV": 0.348, "optical_mass_in_electron_masses": 0.404, "unscreened_plasma_energy_eV": 2.24, "states_at_the_fermi_level_per_eV_cm3": 7e+21}}, "band_at_the_fermi_surface": {"slope_over_the_undoped_band's": 0.97, "at_each_pair_of_k_points": [0.87, 0.97, 0.99, 1.0], "with_only_the_seven_nearest_put_down_to_the_array": 0.93, "with_the_array's_own_slowing": 0.82, "weight_kept_percent": 70, "on_the_dopant_percent": 11.0, "mostly_in_its_shell": "s", "on_the_replaced_atom_when_undoped_percent": 3.0}, "notes": ["The mass with the dopant is rough, and may change much with the cell, since the band keeps only 70% of its weight at the sampled k-points."]}}, "run_times": ["PBEsol relaxation of a doped cell in VASP, 6 runs (64 atoms): 200 to 438 s each on 8 vCPUs (AMD EPYC).", "r²SCAN relaxation of a doped cell in VASP (64 atoms): 458 s on 16 vCPUs (AMD EPYC).", "r²SCAN relaxation of a doped cell in VASP (64 atoms): 1,159 s on 32 vCPUs (AMD EPYC).", "r²SCAN relaxation of a doped cell in VASP, 2 runs (32 atoms): 266 to 274 s each on 8 vCPUs (AMD EPYC).", "r²SCAN bands of the doped cell in VASP (32 atoms): 584 s on 8 vCPUs (AMD EPYC).", "r²SCAN stress of the doped cell in VASP (32 atoms): 674 s on 8 vCPUs (AMD EPYC).", "r²SCAN stress of the undoped cell in VASP (32 atoms): 295 s on 8 vCPUs (AMD EPYC).", "r²SCAN bands of the doped cell in VASP (32 atoms): 582 s on 16 vCPUs (AMD EPYC).", "r²SCAN bands of the undoped cell in VASP (32 atoms): 483 s on 8 vCPUs (AMD EPYC).", "r²SCAN bands of the undoped cell with carriers in a uniform background in VASP (32 atoms): 500 s on 8 vCPUs (AMD EPYC).", "TASK bands of the doped cell in VASP (32 atoms): 595 s on 16 vCPUs (AMD EPYC).", "TASK bands of the undoped cell in VASP (32 atoms): 493 s on 8 vCPUs (AMD EPYC).", "TASK bands of the undoped cell with carriers in a uniform background in VASP (32 atoms): 432 s on 8 vCPUs (AMD EPYC).", "LAK bands of the doped cell in VASP (32 atoms): 524 s on 16 vCPUs (AMD EPYC).", "LAK bands of the undoped cell in VASP (32 atoms): 402 s on 8 vCPUs (AMD EPYC).", "LAK bands of the undoped cell with carriers in a uniform background in VASP (32 atoms): 445 s on 8 vCPUs (AMD EPYC).", "HSE06 bands of the doped cell in VASP (32 atoms): 1,050 s on 16 vCPUs (AMD EPYC).", "HSE06 bands of the undoped cell in VASP (32 atoms): 467 s on 16 vCPUs (Intel Xeon).", "HSE06 bands of the undoped cell with carriers in a uniform background in VASP (32 atoms): 527 s on 16 vCPUs (AMD EPYC)."]}